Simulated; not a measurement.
{"formula": "LuVO4", "space_group": "I4_1/amd", "property": "lattice thermal conductivity", "of": {"temperature_K": 600}, "method": {"name": "the phonons' Boltzmann equation with three-phonon, four-phonon and isotope scattering, and wave-like tunnelling between branches, on forces from r²SCAN", "program": "The DFT code, phono3py 4.13 and FourPhonon 1.3, with our own scripts for the force constants", "known_error": "In our test of r²SCAN near 300 K on 7 crystals with such strongly damped phonons, it was typically a factor of 1.4 from the measured value, and mostly too low."}, "notes": ["The conductivity is a mean over directions, for the perfect lattice as it is at 0 K, whether or not that survives to this temperature.", "The force constants were fitted to the forces in 76 randomly displaced supercells, with Born charges found by perturbation theory with r²SCAN.", "The strongest bonds set the cubic forces' share, which says little of a loosely held atom.", "The carriers' medians are weighted by the heat that each mode carries, and that of the free path needn't be the product of the other two. These medians follow whichever modes still carry the heat, so more scattering can raise them.", "Branches are counted from the lowest at each wavevector.", "The phonons' mesh has 686 wavevectors, and a listed mode's share of the heat is that of all its equivalent wavevectors together. The modes nearest Γ also stand for the longer waves that the mesh misses, so their shares, and those of the lowest frequencies, depend on the mesh.", "Tunnelling between branches is in the conductivity, and is left out of the shares of the heat and of the medians. Tunnelling isn't calculated again for any figure in grains, with one isotope or without four-phonon scattering.", "The grains' walls are taken to scatter every phonon.", "Wavevectors q are in the reciprocal axes of the conventional cell.", "The remaining notes are on the crystal's structure and ground state.", "In our tests on thirteen oxides of pentavalent V, the gap in r²SCAN was from 13% narrower than the measured one to 30% wider, and more often wider."], "caution": "Some of these results are doubtful; see the notes after them.", "structure": {"origin_choice": 2, "cell": {"a": 7.017, "c": 6.214}, "sites": [["Lu", "4a", 0, 0.75, 0.125], ["V", "4b", 0, 0.25, 0.375], ["O", "16h", 0, 0.0632, 0.1995]], "relaxed_in": "r²SCAN", "starting_structure": "a measured one from the Crystallography Open Database"}, "values": {"conductivity_W_per_m_K": 3.5, "conductivity_by_axis_W_per_m_K": {"a": 3.3, "b": 3.3, "c": 4.0}, "isotopically_pure_conductivity_W_per_m_K": 3.5, "conductivity_in_100_nm_grains_W_per_m_K": 3.0, "lattice_thermal_diffusivity_mm2_per_s": 1.2, "isochoric_heat_capacity_MJ_per_m3_K": 2.95, "heat_carriers": {"median_free_path_nm": 12, "median_speed_km_per_s": 2.8, "median_lifetime_ps": 3.5, "percent_of_heat_capacity_that_carries_half_the_heat": 1.4}, "frequency_below_which_heat_is_carried_cm-1": {"50%": 68, "90%": 314}, "percent_of_heat_by_frequency_cm-1": {"0 to 50": 29, "50 to 100": 42, "100 to 150": 12, "150 to 200": 4, "200 to 250": 1, "250 to 300": 2, "300 to 350": 4, "350 to 400": 2, "400 to 450": 0, "450 to 500": 1, "over 500": 5}, "percent_of_heat_by_branch": {"1": 31, "2": 22, "3": 19, "4": 1, "5": 3, "6": 4, "7 to 36": 20}, "modes_that_carry_the_most_heat": [{"branch": 1, "at": "q = (1/7, 0, 0)", "equivalent_wavevectors": 4, "frequency_cm-1": 13, "speed_km_per_s": 1.9, "lifetime_ps": 140, "percent_of_heat": 4.6}, {"branch": 3, "at": "q = (1/7, 0, 1/7)", "equivalent_wavevectors": 8, "frequency_cm-1": 64, "speed_km_per_s": 6.0, "lifetime_ps": 5.3, "percent_of_heat": 3.3}, {"branch": 3, "at": "q = (1/7, 0, 0)", "equivalent_wavevectors": 4, "frequency_cm-1": 44, "speed_km_per_s": 6.2, "lifetime_ps": 9.7, "percent_of_heat": 3.3}, {"branch": 3, "at": "q = (1/7, 1/7, 1/7)", "equivalent_wavevectors": 8, "frequency_cm-1": 70, "speed_km_per_s": 5.6, "lifetime_ps": 5.2, "percent_of_heat": 2.4}, {"branch": 1, "at": "q = (1/7, 0, 1/7)", "equivalent_wavevectors": 8, "frequency_cm-1": 26, "speed_km_per_s": 2.6, "lifetime_ps": 20, "percent_of_heat": 2.2}, {"branch": 2, "at": "q = (1/7, 0, 1/7)", "equivalent_wavevectors": 8, "frequency_cm-1": 40, "speed_km_per_s": 3.9, "lifetime_ps": 8.7, "percent_of_heat": 2.2}, {"branch": 3, "at": "q = (1/7, 1/7, 0)", "equivalent_wavevectors": 4, "frequency_cm-1": 51, "speed_km_per_s": 5.1, "lifetime_ps": 10, "percent_of_heat": 2.1}, {"branch": 2, "at": "q = (1/7, 0, 0)", "equivalent_wavevectors": 4, "frequency_cm-1": 19, "speed_km_per_s": 2.8, "lifetime_ps": 29, "percent_of_heat": 2.0}], "heat_capacity_weighted_anharmonic_linewidth_percent_of_frequency": 4.8, "cubic_forces_at_classical_thermal_displacements_percent_of_harmonic": 19, "four_phonon_percent_of_heat_carrying_phonons_scattering": 13, "tunnelling_percent_of_conductivity": 14}, "ground_state": {"method": "r²SCAN", "program": "dft", "energy_above_hull_meV_per_atom": 0, "magnetic_order": "none"}, "notes_on_the_results": {"notes": ["The conductivity would be 15% higher without four-phonon scattering, and 1% higher in the relaxation-time approximation.", "Our own correction for the longest sound waves, which phono3py's mesh samples poorly, gives 10% of the conductivity.", "At 600 K its phonons are strongly damped. Heat then also shifts their frequencies, which is left out, and can change the value by a third or more.", "A separate calculation of its harmonic spectrum, by frozen waves, found no imaginary mode at its own wavevectors."]}, "run_times": {"this_property": ["Drawing of randomly displaced supercells: 2 s on 4 vCPUs (AMD EPYC).", "r²SCAN single point, 38 runs: from 15 s (48 atoms, 4 k-points) to 77 s (48 atoms, 9 k-points) on 4 vCPUs (AMD EPYC), summing to 23 min.", "r²SCAN single point, 42 runs: from 15 s (48 atoms, 12 k-points) to 47 s (60 atoms, 9 k-points) on 16 vCPUs, summing to 17 min.", "r²SCAN DFPT permittivity and Born charges with their ground state (12 atoms, 4×4×4 k-mesh): 2.5 min on 4 vCPUs (Intel Xeon).", "phono3py and FourPhonon, phonon Boltzmann transport with three-phonon scattering and randomly sampled four-phonon processes, after a fit of force constants to given forces (12 atoms, 686 three-phonon q-points): 2.2 min on 16 vCPUs (AMD EPYC).", "Together these used 6.9 vCPU-hours."]}}